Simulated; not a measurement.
{"formula": "Ba4PtO6", "space_group": "R-3c", "property": "Seebeck coefficient against doping and temperature", "of": {"carriers": "holes"}, "method": {"name": "Boltzmann equation at a constant relaxation time, on HSE06's bands with spin–orbit coupling, as our own script fitted them to its levels and r²SCAN's", "program": "The DFT code and BoltzTraP2 26.3.1", "known_error": "In our only tests with gaps over 1 eV in r²SCAN, on three oxides and TiCoSb, whose gaps reach 2.2 eV, it fell short of all 14 measured coefficients, typically by a third."}, "notes": ["BoltzTraP2 interpolated the bands from 171 k-points that symmetry leaves distinct, and misses further points near the edges by about 4 meV.", "Each mass is that of one parabolic band with as many holes and the same conductivity or Seebeck coefficient.", "The values without an axis are for grains of all orientations side by side.", "While one sign of carrier conducts, the coefficient depends on how the relaxation time changes with energy, and not on its length. The second set of values has scattering in proportion to the density of states, which in doped crystals missed measurements by more, nearly always falling short, and sometimes had the wrong sign.", "The highest power factor is sought among the dopings of 10¹⁷ to 10²¹ per cm³ that give the coefficient the carriers' own sign, and leave the Fermi level within 0.5 eV of the gap.", "Doping only moves the Fermi level in the static crystal's bands, which is crude at 10²¹ per cm³. Phonon drag and polarons are left out, and whether the crystal can be so doped or so heated isn't calculated.", "The remaining notes are on the crystal's structure and ground state.", "In our tests on compounds of Rh, Ir, Pd, Pt or Au with oxygen or a halogen, the gap in r²SCAN was typically 30 to 50% narrower than HSE06's, which may itself be too wide."], "structure": {"cell": {"a": 10.244, "c": 12.706}, "sites": [["Ba", "6a", 0, 0, 0.25], ["Ba", "18e", 0.3689, 0, 0.25], ["Pt", "6b", 0, 0, 0], ["O", "36f", 0.0217, 0.1769, 0.4057]], "relaxed_in": "r²SCAN", "starting_structure": "a measured one from the Crystallography Open Database"}, "values": {"net_doping_per_cm3": [1e+18, 1e+19, 1e+20, 1e+21], "seebeck_coefficient_microvolt_per_K": {"300 K": [579, 382, 197, 68], "600 K": [690, 492, 297, 120], "900 K": [750, 552, 355, 168]}, "seebeck_coefficient_with_scattering_by_density_of_states_microvolt_per_K": {"300 K": [506, 309, 124, -26], "600 K": [615, 417, 221, 41], "900 K": [679, 480, 283, 95]}, "seebeck_coefficient_by_axis_microvolt_per_K": {"a": {"300 K": [564, 367, 179, 36], "600 K": [669, 471, 275, 100], "900 K": [737, 538, 342, 160]}, "c": {"300 K": [595, 398, 215, 88], "600 K": [707, 509, 314, 132], "900 K": [759, 561, 363, 172]}}, "conductivity_over_relaxation_time_1e18_per_ohm_m_s": {"300 K": [0.011, 0.11, 1.0, 5.4], "600 K": [0.0055, 0.055, 0.52, 3.5], "900 K": [0.0033, 0.033, 0.33, 2.6]}, "conductivity_over_relaxation_time_by_axis_1e18_per_ohm_m_s": {"a": {"300 K": [0.0089, 0.088, 0.77, 3.1], "600 K": [0.0036, 0.036, 0.34, 2.0], "900 K": [0.002, 0.02, 0.2, 1.5]}, "c": {"300 K": [0.017, 0.17, 1.5, 10], "600 K": [0.0092, 0.092, 0.88, 6.6], "900 K": [0.006, 0.06, 0.59, 4.9]}}, "fermi_level_below_the_valence_band_top_eV": {"300 K": [-0.11, -0.05, 0.02, 0.11], "600 K": [-0.31, -0.19, -0.07, 0.07], "900 K": [-0.53, -0.35, -0.17, 0.02]}, "conductivity_mass_in_electron_masses": {"300 K": [2.5, 2.5, 2.7, 5.2], "600 K": [5.1, 5.2, 5.4, 8.0], "900 K": [8.4, 8.4, 8.7, 11]}, "seebeck_mass_in_electron_masses": {"300 K": [1.9, 1.9, 2.0, 2.3], "600 K": [2.3, 2.3, 2.3, 2.2], "900 K": [2.4, 2.4, 2.4, 2.4]}, "highest_power_factor_over_relaxation_time_1e10_W_per_m_K2_s": {"300 K": 4.2, "600 K": 6.2, "900 K": 7.4}, "doping_at_that_power_factor_per_cm3": {"300 K": 2e+20, "600 K": 4e+20, "900 K": 8e+20}, "seebeck_coefficient_at_that_power_factor_microvolt_per_K": {"300 K": 158, "600 K": 187, "900 K": 188}, "gap_of_these_bands_eV": 3.41}, "ground_state": {"method": "r²SCAN", "program": "dft", "energy_above_hull_meV_per_atom": 0, "magnetic_order": "none"}, "notes_on_the_results": {"notes": ["The bands are r²SCAN's, corrected by a fit to HSE06's own levels at 48 k-points. Near the edges the fit misses a point that is left out of it by about 9 meV, on average.", "The bands have a gap of 3.41 eV, against a gap of 2.22 eV in r²SCAN with spin–orbit coupling.", "Within 0.3 eV of their top, the valence bands have maxima at Γ (one valley), at the zone-boundary point k = (0, 0, 1.5) (one valley, 0.21 eV lower) and at Γ (one valley, 0.28 eV lower). Here k is in the reciprocal axes of the conventional cell. Near the conduction band's bottom the fit misses one of HSE06's own levels by 102 meV. Valleys with a barrier of under 15 meV between them count as one."]}, "run_times": {"this_property": ["r²SCAN+SOC single point with band energies, 7 runs (22 atoms, 32 k-points): from 17 s (bands at 6 k-points) to 60 s (bands at 58 k-points) on 16 vCPUs (AMD EPYC), summing to 4.3 min.", "Gaussian-process model of a hybrid's correction to the bands, 4 runs: 1 to 2 s each on 4 vCPUs, summing to 7 s.", "HSE06+SOC single point with band energies, 5 runs (22 atoms, 3×3×3 k-mesh, bands at 6 k-points, light settings): 4.6 to 5.1 min each on 16 vCPUs (AMD EPYC), summing to 24 min.", "HSE06+SOC single point with band energies, 2 runs (22 atoms, 3×3×3 k-mesh, bands at 6 k-points, light settings): 4.8 to 4.9 min each on 16 vCPUs (AMD EPYC).", "BoltzTraP2, band interpolation and Boltzmann transport (22 atoms, 14 bands, 171 irreducible k-points): 5 s on 4 vCPUs (AMD EPYC).", "BoltzTraP2, band interpolation and search for valleys (22 atoms, 14 bands, 171 irreducible k-points): 2 s on 4 vCPUs (AMD EPYC).", "Together these used 10 vCPU-hours."]}}